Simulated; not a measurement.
{"formula": "Ca2YGa8", "space_group": "Immm", "property": "Bader charges", "method": {"name": "r²SCAN, with Bader's analysis of the density", "program": "our DFT code", "known_error": "In our tests on over 100 crystals, our DFT code's and VASP's mean charges of an element differed by 0.01 e in the median, and by about 0.3 e at most, in perchlorates, where our DFT code's match a calculation with all the electrons."}, "notes": ["Sites are numbered by element in the order of the structure's list, and are given only where an element's atoms differ by 0.05 e or more.", "A Bader charge is not an oxidation state: in a salt it's usually smaller, and in an alloy it also counts how the atoms share the space.", "Our own script averages the atoms' charges, and gives any maximum of the density on a bond between two like atoms of a non-metal or metalloid to those atoms.", "Electrons between the atoms, as in an electride, count as an atom's unless the density has a maximum there."], "values": {"mean_charges_e": {"Ca": 1.39, "Y": 1.66, "Ga": -0.56}, "charges_of_unlike_sites_e": {"Ga1": -0.48, "Ga2": -0.77, "Ga3": -0.22, "Ga4": -0.76}, "mean_basin_volumes_Å3": {"Ca": 14.6, "Y": 17.5, "Ga": 22.6}}, "structure": {"cell": {"a": 4.236, "b": 4.249, "c": 25.322}, "sites": [["Ca", "4i", 0, 0, 0.1436], ["Y", "2b", 0, 0.5, 0.5], ["Ga", "4i", 0, 0, 0.3093], ["Ga", "4i", 0, 0, 0.4062], ["Ga", "4j", 0.5, 0, 0.2501], ["Ga", "4j", 0.5, 0, 0.4526]], "relaxed_in": "r²SCAN", "starting_structure": "a calculated one, made by putting other elements into a structure from the Materials Project or the Crystallography Open Database and relaxing it with the learned potential PET-OMat"}, "ground_state": {"method": "r²SCAN", "program": "our DFT code", "energy_above_hull_meV_per_atom": 4, "magnetic_order": "none"}, "run_times": {"this_property": ["Our DFT code, r²SCAN single point with Bader charges (11 atoms, 400 k-points): 27 s on 4 vCPUs (AMD EPYC)."]}}